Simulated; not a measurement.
{"formula": "Sn2ClF3", "space_group": "P2_13", "property": "orbital make-up of the electronic states", "method": {"name": "r²SCAN, with Löwdin's projections of the states", "program": "our DFT code", "known_error": "In our tests on 61 crystals, our DFT code and VASP agreed within 0.05 eV on a centre and 1 point on a share nine times in ten, but another choice of orbitals often changes a share by 10 to 60% of itself, and typically moves a centre by 0.1 eV, or by 0.3 for an early metal's d and 0.7 for a metal's p."}, "notes": ["Our DFT code projects the states on free atoms' orbitals, made orthogonal by Löwdin's method, and our own script averages over energy, so counts and shares are approximate.", "A shell's centre is the mean energy of the middle 80% of its filled states, over all its element's atoms, and its marks are the means around their 10% and 90% points. Its count includes its share of the bonds, so a formally empty shell has one too.", "What a shell has below the lowest energy that is counted, as in the 2s bands of N, O and F, is left out, so its count can be short.", "Energies are from the valence-band top, and states are counted down to −12 eV, or −17 for Sn 5s. A shell may have gaps between its marks, so its centre is a mean and needn't be a level. Weight in a distant band can pull a mark far out, and the centre too.", "The shares of the highest filled and the lowest empty state are means over any states that are degenerate with them. Those within 0.3 eV can differ, since a flatter band nearby can outweigh that state.", "The rest of the states lies in shells that aren't named, such as most elements' outer s, or in no orbital, as between the atoms.", "These states are calculated without spin–orbit coupling, which would split Sn 5p.", "The remaining notes are on the crystal's structure and ground state.", "The gap of a halide in r²SCAN is typically 25 to 35% too narrow, by our tests."], "caution": "The crystal's structure or ground state is in some doubt; see the notes after the results.", "values": {"filled_shells": {"Sn 5s": {"electrons_per_atom": 1.8, "centre_eV": -3.41, "lower_mark_eV": -7.7, "upper_mark_eV": -0.3}, "Sn 5p": {"electrons_per_atom": 0.9, "centre_eV": -3.14, "lower_mark_eV": -5.5, "upper_mark_eV": -0.5}, "Cl 3p": {"electrons_per_atom": 5.5, "centre_eV": -1.64, "lower_mark_eV": -3.3, "upper_mark_eV": -0.3}, "F 2p": {"electrons_per_atom": 5.6, "centre_eV": -4.41, "lower_mark_eV": -6.6, "upper_mark_eV": -2.8}}, "shares_within_0.3_eV_of_the_valence_band_top_percent": {"Cl 3p": 48, "Sn 5s": 33, "Sn 5p": 10, "F 2p": 8, "the rest": 1}, "shares_within_0.3_eV_of_the_conduction_band_bottom_percent": {"Sn 5p": 78, "F 2p": 6, "Cl 3p": 2, "Sn 5s": 2, "the rest": 12}, "shares_of_the_highest_filled_state_percent": {"Cl 3p": 54, "Sn 5s": 31, "Sn 5p": 9, "F 2p": 6, "the rest": 1}, "shares_of_the_lowest_empty_state_percent": {"Sn 5p": 77, "F 2p": 7, "Sn 5s": 2, "the rest": 14}}, "structure": {"cell": {"a": 7.828}, "sites": [["Sn", "4a", 0.0994, 0.0994, 0.0994], ["Sn", "4a", 0.4328, 0.4328, 0.4328], ["Cl", "4a", 0.7608, 0.7608, 0.7608], ["F", "12b", 0.1168, 0.1243, 0.3687]], "relaxed_in": "r²SCAN", "starting_structure": "a measured one from the Crystallography Open Database"}, "ground_state": {"method": "r²SCAN", "program": "our DFT code", "energy_above_hull_meV_per_atom": 0, "magnetic_order": "none"}, "notes_on_the_results": {"notes": ["The remaining notes are on the crystal's structure and ground state.", "The crystal's relaxation began in space group P2_12_12_1 with 24 atoms in the primitive cell, and ended within 0.03 Å of the higher symmetry of space group P2_13.", "Learned potentials relaxed some other structures of this formula and put them higher, and DFT didn't calculate them, so one may still be lower."]}, "run_times": {"this_property": ["Our DFT code, r²SCAN single point with density of states (24 atoms, 4×4×4 k-mesh, 7×7×7 k-mesh for the density of states): 86 s on 16 vCPUs (AMD EPYC)."]}}